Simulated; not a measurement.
{"formula": "Ce2SbS5Br", "space_group": "P2_1/c", "property": "Mössbauer parameters", "of": {"nucleus": "121Sb"}, "method": {"name": "r²SCAN", "program": "dft", "known_error": "In our tests its isomer shifts missed 16 measured ones by 0.5 mm/s on average, and its quadrupole couplings missed 83 measured ones of various elements, three of them Sb's, by 10% in the median."}, "notes": ["The parameters are for atoms at rest. Velocities are for the γ ray of 37.13 keV. The coupling is eQVzz, for the ground level's tabulated quadrupole moment Q of −543 mb (Stone, IAEA, INDC(NDS)-0833, 2021).", "The hyperfine field rests on the calculated magnetic order, leaves out its orbital and dipolar parts, and isn't given as a value. At Sb in Pd₂MnSb it was 15% too large (Phys. Rev. C 13, OSTI 7362589).", "The isomer shift is against InSb, from the density at the nucleus by a straight line that is fitted to the measured shifts of 16 sites. In our tests that line put InSb itself at +0.47 mm/s, and not at zero. How well it ranks similar crystals hasn't been tested.", "Spin–orbit coupling is left out, which can move the gradients at and beside Ce and Sb. In our tests it moved some heavy elements' by next to nothing, and Bi's in Bi₂Se₃ by over half.", "The gradients are those of the magnetic state, whose order, uneven filling of the orbitals or slight distortion can give a site a gradient or an asymmetry that the structure's symmetry forbids.", "The remaining notes are on the crystal's structure and ground state.", "r²SCAN leaves the 4f electron of trivalent Ce at the Fermi level, which can make an insulator a metal. A partly filled 4f shell has several states in r²SCAN, and a calculation can end in one that is up to 0.1 eV per atom above the lowest.", "Beside the open 4f shell of trivalent Ce, Eu or Yb, the gap in r²SCAN usually opens at the 4f levels, and was 4 to 8 times too narrow in our tests on five oxides.", "r²SCAN can choose the wrong magnetic order, or give one to a crystal that really has none."], "caution": "The crystal's structure or ground state is in some doubt; see the notes after the results.", "values": {"sites": {"Sb": {"isomer_shift_mm_per_s": -3.84, "quadrupole_coupling_mm_per_s": 11.35, "Vzz_1e21_V_per_m2": -25.9, "asymmetry": 0.31, "Vzz_axis": "at 50° to its shortest bond (to S)", "contact_hyperfine_field_T": null}}}, "structure": {"cell": {"a": 5.542, "b": 17.829, "c": 8.906, "beta": 90.05}, "sites": [["Ce", "4e", 0.241, 0.1977, 0.3449], ["Ce", "4e", 0.2512, 0.0301, 0.7777], ["Sb", "4e", 0.2963, 0.6691, 0.4829], ["S", "4e", 0.0636, 0.1734, 0.6565], ["S", "4e", 0.2468, 0.5425, 0.5736], ["S", "4e", 0.2551, 0.6414, 0.2147], ["S", "4e", 0.259, 0.1547, 0.0203], ["S", "4e", 0.438, 0.1736, 0.6554], ["Br", "4e", 0.2481, 0.0279, 0.4038]], "relaxed_in": "r²SCAN", "starting_structure": "a calculated one from the Materials Project"}, "ground_state": {"method": "r²SCAN", "program": "dft", "energy_above_hull_meV_per_atom": 7, "magnetic_order": "ferromagnetic", "kind_of_order_is_decided_in_this_method": false}, "notes_on_the_results": {"notes": ["At Sb the calculation gives a contact hyperfine field of +0.5 T, counted as positive along the crystal's net spin moment.", "By Löwdin's projections, Sb's valence shell holds 1.75 s and 2.47 p electrons, of which the p orbital along the axis of Vzz holds 1.01 electrons, and the two across it 0.73 each on average. These counts move charge from anions to cations, so they compare only between sites with like neighbours, and to about 0.03 electron. In our tests such counts followed large changes of a gradient, but not always those of about 10%. In a few test crystals an s electron was worth about −19 mm/s of shift, and a p electron +1.", "The remaining notes are on the crystal's structure and ground state.", "The crystal's relaxation began in space group Pnma with 36 atoms in the primitive cell, and didn't keep that symmetry.", "The magnetic order is undecided, since no other order was obtained on this structure."]}, "run_times": {"this_property": ["r²SCAN single point with electric field gradients, with its SCF unconverged, 2 runs (72 atoms, 32 k-points, spin-polarised): 48 to 68 min each on 16 vCPUs (AMD EPYC).", "r²SCAN single point with electric field gradients (72 atoms, 32 k-points, spin-polarised): 1.8 h on 32 vCPUs (Intel Xeon).", "r²SCAN single point, with its SCF unconverged (72 atoms, 32 k-points, spin-polarised): 45 min on 16 vCPUs (AMD EPYC).", "r²SCAN single point (72 atoms, 32 k-points, spin-polarised): 2.9 h on 32 vCPUs (Intel Xeon).", "Together these used 196 vCPU-hours."]}}